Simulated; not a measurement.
{"formula": "HfGe2", "space_group": "Cmcm", "property": "Seebeck coefficient against doping and temperature", "of": {"carriers": "holes"}, "method": {"name": "Boltzmann equation at a constant relaxation time, on HSE06's bands with spin–orbit coupling, as our own script fitted them to its levels and r²SCAN's", "program": "The DFT code and BoltzTraP2 26.3.1", "known_error": "In our tests on five undoped semimetals at 300 K, it had the wrong sign in two, and missed the measured coefficients by 8 to 79 μV/K, while it gave another, Fe₂VAl, a false gap of about 1 eV. In later tests with the DFT code on ScAs and WSi₂, whose bands overlap by over 1 eV, it had the right signs, and missed their small coefficients by up to 7 μV/K. Our only test on a doped crystal whose bands overlap by over 0.1 eV in r²SCAN was Cu₃SbSe₄, which is really a semiconductor, and there it missed measured coefficients by up to 370 μV/K."}, "notes": ["Each mass is that of one parabolic band with as many holes and the same conductivity or Seebeck coefficient. Those are of the holes alone, and count the undoped crystal's own among them.", "The values without an axis are for grains of all orientations side by side.", "While one sign of carrier conducts, the coefficient depends on how the relaxation time changes with energy, and not on its length. The second set of values has scattering in proportion to the density of states, which in doped crystals missed measurements by more, nearly always falling short, and sometimes had the wrong sign. Among undoped semimetals it had the measured sign in CoSi, NbP, NbAs, TaAs and ScAs, but on r²SCAN's bands not in Fe₂VAl.", "Doping only moves the Fermi level in the static crystal's bands, which is crude at 10²¹ per cm³. Phonon drag and polarons are left out, and whether the crystal can be so doped or so heated isn't calculated."], "caution": "Some of these results are doubtful; see the notes after them.", "values": {"seebeck_coefficient_microvolt_per_K": null}, "structure": {"cell": {"a": 3.788, "b": 15.046, "c": 3.747}, "sites": [["Hf", "4c", 0, 0.1065, 0.25], ["Ge", "4c", 0, 0.4409, 0.25], ["Ge", "4c", 0, 0.7499, 0.25]], "relaxed_in": "r²SCAN", "starting_structure": "a measured one from the Crystallography Open Database"}, "ground_state": {"method": "r²SCAN", "program": "dft", "energy_above_hull_meV_per_atom": 0, "magnetic_order": "none"}, "notes_on_the_results": {"notes": ["The interpolation misses further points by about 17 meV and puts a band edge 55 meV beyond every calculated level, which is more than our check allows. So the figures are only a guide, and aren't counted as this crystal's values.", "The bands are r²SCAN's, corrected by a fit to HSE06's own levels at 60 k-points. Near the edges the fit misses a point that is left out of it by about 13 meV, on average.", "The bands have an overlap of 0.89 eV, against an overlap of 0.78 eV in r²SCAN with spin–orbit coupling. A narrow gap or an overlap can change much with the method, and these results with it.", "Within 0.3 eV of their top, the valence bands have maxima at a point near k = (0.13, 1, 0) (2 valleys) and at a point near k = (0, 0, 0.11) (2 valleys, 0.17 eV lower). Here k is in the reciprocal axes of the conventional cell. Valleys with a barrier of under 15 meV between them count as one.", "BoltzTraP2 interpolated the bands from 812 k-points that symmetry leaves distinct, and misses further points in and around the overlap by about 17 meV.", "If the real crystal has a gap, even HSE06 may leave it too narrow or closed, since the structure was relaxed without one, which can move the bonds that set it.", "The undoped crystal's own electrons and holes change the coefficient by 10 μV/K or more up to 10²¹ per cm³ at 300 K, up to 10²¹ at 600 K and up to 10²¹ at 900 K, and the second set's often at heavier doping and lower temperature too. Those values, of which some even have their sign reversed, hang on the overlap, and on giving electrons and holes the same relaxation time.", "The undoped values hang on the overlap, and the coefficient above all on the assumption that electrons and holes have the same relaxation time. At 300 K the two sets disagree even in its sign, so the bands alone don't settle it.", "No doping that was calculated gives the coefficient the carriers' own sign, so they have no power factor."]}, "run_times": {"this_property": ["r²SCAN+SOC single point with band energies, 13 runs (6 atoms, 448 k-points): from 13 s (bands at 89 k-points) to 22 s (bands at 97 k-points) on 16 vCPUs (AMD EPYC), summing to 3.7 min.", "Gaussian-process model of a hybrid's correction to the bands, 4 runs: 1 to 2 s each on 4 vCPUs (Intel Xeon), summing to 7 s.", "HSE06+SOC single point with band energies, 3 runs (6 atoms, 60 k-points, light settings): from 5.1 min (bands at 12 k-points) to 12 min (bands at 18 k-points) on 16 vCPUs, summing to 22 min.", "BoltzTraP2, band interpolation and Boltzmann transport (6 atoms, 7 bands, 812 irreducible k-points): 35 s on 4 vCPUs (Intel Xeon).", "BoltzTraP2, band interpolation and search for valleys (6 atoms, 7 bands, 812 irreducible k-points): 31 s on 4 vCPUs (Intel Xeon).", "Together these used 6.9 vCPU-hours."]}}